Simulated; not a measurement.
{"formula": "NaLuSe2", "space_group": "R-3m", "property": "electric field gradients and quadrupole couplings", "method": {"name": "r²SCAN+rVV10", "program": "dft", "known_error": "In our tests on 74 crystals, 83 quadrupole couplings of various elements lay typically 10% from the measured ones, and within 25% four times in five, though small ones can be far off."}, "notes": ["The gradients are for atoms at rest. Vzz is the tensor's principal value of largest size. A coupling is the size of eQVzz/h, for the isotope's tabulated quadrupole moment Q (Stone, IAEA, INDC(NDS)-0833, 2021).", "Spin–orbit coupling is left out, which can move the gradients at and beside Lu. In our tests it moved some heavy elements' by next to nothing, and Bi's in Bi₂Se₃ by over half.", "The remaining notes are on the crystal's structure and ground state.", "The gap in r²SCAN+rVV10 is typically 20 to 30% too narrow, by our tests."], "structure": {"cell": {"a": 4.028, "c": 20.588}, "sites": [["Na", "3a", 0, 0, 0], ["Lu", "3b", 0, 0, 0.5], ["Se", "6c", 0, 0, 0.2429]], "relaxed_in": "r²SCAN+rVV10", "starting_structure": "a calculated one, made by putting other elements into a structure from the Materials Project or the Crystallography Open Database and relaxing it with the learned potential PET-OMat"}, "values": {"sites": {"Na": {"Vzz_1e21_V_per_m2": -0.137, "asymmetry": 0.0, "Vzz_axis": "along c", "isotope": "23Na", "quadrupole_coupling_size_MHz": 0.345, "highest_NQR_line_MHz": 0.172}, "Lu": {"Vzz_1e21_V_per_m2": 0.85, "asymmetry": 0.0, "isotope": "175Lu", "quadrupole_coupling_size_MHz": 71.3, "highest_NQR_line_MHz": 15.3}, "Se": {"Vzz_1e21_V_per_m2": -0.096, "asymmetry": 0.0}}}, "ground_state": {"method": "r²SCAN+rVV10", "program": "dft", "energy_above_hull_meV_per_atom": 0, "magnetic_order": "none"}, "run_times": {"this_property": ["r²SCAN+rVV10 single point with electric field gradients (4 atoms, 500 k-points): 15 s on 4 vCPUs (Intel Xeon)."]}}